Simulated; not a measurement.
{"material": "amorphous Si₄₉Se₅₁", "nominal_atomic_percent": {"Se": 51.0, "Si": 49.0}, "how_its_cells_were_made": "A learned potential (a NEP) cooled 6 melts of about 100 atoms (starting temperature 1200 K) at 0.7 K/ps, under 0.3 GPa, and another, PET-MAD, annealed them. VASP, in r²SCAN+rVV10 without spin, then relaxed each glass's atoms and volume at 0 K. The melts were cooled under a load, which was chosen to bring six trial glasses near their measured densities. So fast a quench leaves more disorder than a real glass has, and the composition may really crystallise or unmix.", "cells": 6, "density": {"method": "The volume that VASP's r²SCAN+rVV10 gave after the learned potential's quench.", "known_error": "It was about 4% under the measured density in 32 chalcogenide glasses and films.", "g_per_cm3": 3.21}, "thermal_conductivity": {"method": "Calculated by the harmonic theory of Allen and Feldman, in r²SCAN+rVV10 without spin, by our plane-wave PAW DFT code. That relaxed each cell's atoms again at its volume, to 0.003 eV/Å, and found its force constants by perturbation theory, at 300 eV and Γ. They were interpolated to 4×4×4 wavevectors, with the long-ranged forces of the Born charges. Those forces are left out in cells 2 and 6, and the levels there are smeared by 0.05 eV. A mode's diffusivity sums its couplings to the others by the heat flux, and we gave that sum's delta function a Gaussian's standard deviation of 0.59 to 0.62 meV, which is four spacings of the lower half of the modes. The modes have Bose–Einstein statistics, and the structure is frozen at every temperature. Anharmonicity, the long free paths of sound waves, any electrons' heat and a film's interfaces are left out.", "known_error": "It usually reads low, and it failed its check on changes. For about 35 chalcogenide glasses and films at room temperature, it gave a median of about 0.75 of the measured value, and 0.6 to 1.15 for eight in ten. Most bulk selenides read about 0.7, as did Ge₂Sb₂Te₅, the best-measured film, while one laboratory's films and two Te-rich glasses mostly read high. It followed the changes among bulk Ge–Ga–Se glasses, but among like tellurides it did worse than assuming none. Other temperatures are unchecked, and many such glasses soften or crystallise below 600 K.", "numerical_tests": "In tests on about ten chalcogenide cells, another k-point moved the value at 300 K by up to 4%, and the recommended 500 eV by about 1% at most. Leaving out the Born charges' forces lowered it by 2 to 6%. VASP's force constants, with our own sum, gave 7% more in one cell. Twice the atoms moved GeSe₂'s by −1 ± 3%.", "at_300_k_w_per_m_k": 0.198, "its_standard_error_over_the_cells": 0.006, "by_cell_at_300_k_w_per_m_k": {"1": 0.196, "2": 0.182, "3": 0.214, "4": 0.183, "5": 0.217, "6": 0.198}, "thermal_diffusivity_at_300_k_mm2_per_s": 0.153, "by_temperature_w_per_m_k": {"100 K": 0.153, "150 K": 0.174, "200 K": 0.186, "250 K": 0.193, "300 K": 0.198, "400 K": 0.203, "500 K": 0.206, "600 K": 0.208}, "notes_on_the_results": {"cautions": ["Cell 2: Its response to a field was very uneven, or off by over 10% by the program's estimate, so it was run again without the field.", "Cell 6: Its response to a field was very uneven, or off by over 10% by the program's estimate, so it was run again without the field."]}}, "minimum_thermal_conductivity": {"method": "Cahill and Pohl's formula, for comparison, with the speeds of sound from Voigt's averages of VASP's r²SCAN+rVV10 elastic constants. For those a learned potential proposed how the ions follow a strain.", "known_error": "It reads high. For about 35 chalcogenides, the value at 300 K was a median 1.3 times the measured one, and 1.1 to 2.1 for eight in ten. Such cells' Young's moduli average about 14% under the measured ones, so the speeds are probably a little low.", "longitudinal_and_transverse_speeds_km_per_s": [3.32, 1.94], "at_300_k_w_per_m_k": 0.42, "at_high_temperature_w_per_m_k": 0.44}, "thermodynamics": {"method": "Our harmonic sums over the same r²SCAN+rVV10 modes of our DFT code, at constant volume.", "known_error": "They weren't checked against measurements. They leave out anharmonicity, expansion, the glass transition and the configurational entropy.", "heat_capacity_j_per_g_k": {"100 K": 0.233, "150 K": 0.303, "200 K": 0.35, "250 K": 0.381, "300 K": 0.402, "400 K": 0.425, "500 K": 0.437, "600 K": 0.444}, "vibrational_entropy_at_300_k_j_per_k_and_mole_of_atoms": 30.8, "zero_point_energy_mev_per_atom": 44.2}, "vibrations": {"method": "Our sums over the same harmonic r²SCAN+rVV10 modes and Allen–Feldman diffusivities of our DFT code, with the cells pooled. A participation ratio is 1 where all atoms share a mode's energy equally.", "known_error": "They weren't checked against measurements. In four cells of various glasses, VASP's wavenumbers agreed within about 5 cm⁻¹ (root mean square). So small a cell describes the lowest band poorly, and overstates a localised mode's participation ratio.", "columns": ["per cent of the modes", "their mean diffusivity in mm²/s", "per cent of the conductivity at 300 K", "their mean participation ratio at Γ", "per cent of the infrared intensity at Γ, by the Born charges of cells 1, 3, 4 and 5"], "by_wavenumber_per_cm": {"0 to 50": [8.0, 0.424, 25.4, 0.28, 0.2], "50 to 100": [18.1, 0.23, 30.9, 0.31, 1.3], "100 to 150": [16.8, 0.16, 19.6, 0.38, 2.1], "150 to 200": [9.0, 0.097, 6.2, 0.32, 3.2], "200 to 250": [6.0, 0.081, 3.3, 0.23, 4.7], "250 to 300": [4.1, 0.062, 1.6, 0.21, 7.8], "300 to 350": [5.9, 0.055, 2.0, 0.17, 22.6], "350 to 400": [8.1, 0.079, 3.7, 0.19, 29.4], "400 to 450": [10.8, 0.083, 4.8, 0.21, 18.1], "450 to 500": [9.1, 0.047, 2.1, 0.14, 7.9], "500 to 550": [4.0, 0.014, 0.3, 0.07, 2.6], "550 to 600": [0.1, 0.0, 0.0, 0.03, 0.1]}}, "dielectric_response": {"method": "Perturbation theory in r²SCAN+rVV10 by our DFT code, on one shifted k-point, with the ions' part from the harmonic modes at Γ. One soft mode can dominate that part in a cell, so these are medians over cells 1, 3, 4 and 5.", "known_error": "These weren't checked against measurements, and defect levels in a quenched cell's gap can inflate them. In 99 chalcogenide cells the electronic constant was a median 6% above that of a method in VASP, and the static one 9%.", "electronic_dielectric_constant": 6.51, "static_dielectric_constant": 8.26, "mean_born_charges_e": {"Se": -1.29, "Si": 1.34}}, "run_times": ["r²SCAN+rVV10 relaxation, perturbation theory with a field and Allen–Feldman sums in our DFT code, 6 runs (100 atoms): 603 to 791 s each on 16 vCPUs (AMD EPYC).", "r²SCAN+rVV10 relaxation, perturbation theory and Allen–Feldman sums in our DFT code, 2 runs (100 atoms): 563 to 653 s each on 16 vCPUs (AMD EPYC)."]}